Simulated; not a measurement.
{"formula": "TlVO2(SO4)·3H2O", "space_group": "P2_1", "property": "Seebeck coefficient against doping and temperature", "of": {"carriers": "holes"}, "method": {"name": "Boltzmann equation at a constant relaxation time, on r²SCAN's bands with spin–orbit coupling", "program": "The DFT code and BoltzTraP2 26.3.1", "known_error": "In our only tests with gaps over 1 eV in r²SCAN, on three oxides and TiCoSb, whose gaps reach 2.2 eV, it fell short of all 14 measured coefficients, typically by a third. Our checks add no k-points between the lines that a note describes, so a value can occasionally be off by several times what they show, above all where many bands cross near an edge, as in a supercell."}, "notes": ["Each mass is that of one parabolic band with as many holes and the same conductivity or Seebeck coefficient.", "The values without an axis are for grains of all orientations side by side. In so low a symmetry the axes are the conductivity's principal ones, which are found anew at each doping and temperature.", "While one sign of carrier conducts, the coefficient depends on how the relaxation time changes with energy, and not on its length. The second set of values has scattering in proportion to the density of states, which in doped crystals missed measurements by more, nearly always falling short, and sometimes had the wrong sign.", "The highest power factor is sought among the dopings of 10¹⁷ to 10²¹ per cm³ that give the coefficient the carriers' own sign, and leave the Fermi level within 0.5 eV of the gap.", "Doping only moves the Fermi level in the static crystal's bands, which is crude at 10²¹ per cm³. Phonon drag and polarons are left out, and whether the crystal can be so doped or so heated isn't calculated.", "The remaining notes are on the crystal's structure and ground state.", "In our tests on thirteen oxides of pentavalent V, the gap in r²SCAN was from 13% narrower than the measured one to 30% wider, and more often wider."], "caution": "Some of these results are doubtful; see the notes after them.", "values": {"net_doping_per_cm3": [1e+18, 1e+19, 1e+20, 1e+21], "seebeck_coefficient_microvolt_per_K": {"300 K": [755, 556, 358, 163], "600 K": [790, 591, 392, 190], "900 K": [800, 602, 403, 199]}, "seebeck_coefficient_with_scattering_by_density_of_states_microvolt_per_K": {"300 K": [715, 516, 320, 134], "600 K": [778, 580, 381, 182], "900 K": [796, 598, 399, 196]}, "seebeck_coefficient_by_axis_microvolt_per_K": {"best conducting": {"300 K": [741, 543, 344, 148], "600 K": [778, 580, 381, 178], "900 K": [790, 592, 393, 188]}, "second": {"300 K": [null, null, null, null], "600 K": [null, null, null, null], "900 K": [null, null, null, null]}, "third": {"300 K": [791, 593, 396, 206], "600 K": [818, 620, 421, 217], "900 K": [821, 622, 423, 219]}}, "conductivity_over_relaxation_time_1e18_per_ohm_m_s": {"300 K": [0.0032, 0.032, 0.31, 2.8], "600 K": [0.002, 0.02, 0.19, 1.8], "900 K": [0.0014, 0.014, 0.14, 1.3]}, "conductivity_over_relaxation_time_by_axis_1e18_per_ohm_m_s": {"best conducting": {"300 K": [0.0063, 0.063, 0.62, 5.2], "600 K": [0.0035, 0.035, 0.34, 3.0], "900 K": [0.0023, 0.023, 0.23, 2.1]}, "second": {"300 K": [null, null, null, null], "600 K": [null, null, null, null], "900 K": [null, null, null, null]}, "third": {"300 K": [0.00085, 0.0085, 0.084, 0.81], "600 K": [0.00069, 0.0069, 0.068, 0.66], "900 K": [0.00054, 0.0054, 0.054, 0.51]}}, "fermi_level_below_the_valence_band_top_eV": {"300 K": [-0.17, -0.11, -0.05, 0.01], "600 K": [-0.4, -0.28, -0.16, -0.03], "900 K": [-0.63, -0.46, -0.28, -0.09]}, "conductivity_mass_in_electron_masses": {"300 K": [8.8, 8.9, 9.0, 10], "600 K": [14, 14, 15, 16], "900 K": [20, 20, 21, 22]}, "seebeck_mass_in_electron_masses": {"300 K": [7.6, 7.6, 7.5, 6.9], "600 K": [5.0, 5.0, 4.9, 4.4], "900 K": [3.6, 3.6, 3.5, 3.2]}, "highest_power_factor_over_relaxation_time_1e10_W_per_m_K2_s": {"300 K": 7.5, "600 K": 6.4, "900 K": 5.0}, "doping_at_that_power_factor_per_cm3": {"300 K": 8e+20, "600 K": 9e+20, "900 K": 1e+21}, "seebeck_coefficient_at_that_power_factor_microvolt_per_K": {"300 K": 186, "600 K": 200, "900 K": 202}, "gap_of_these_bands_eV": 2.97}, "structure": {"cell": {"a": 6.212, "b": 9.797, "c": 6.703, "beta": 107.99}, "sites": [["Tl", "2a", 0.1794, -0.0034, 0.1784], ["V", "2a", 0.123, 0.3418, 0.3765], ["H", "2a", 0.0266, 0.1083, 0.6489], ["H", "2a", 0.1906, 0.613, 0.2675], ["H", "2a", 0.2794, 0.5499, 0.6921], ["H", "2a", 0.3252, 0.4161, 0.8177], ["H", "2a", 0.3897, 0.6881, 0.076], ["H", "2a", 0.4694, 0.1968, 0.6903], ["S", "2a", 0.4141, 0.847, 0.7346], ["O", "2a", 0.0449, 0.2895, 0.137], ["O", "2a", 0.0681, 0.5538, 0.2881], ["O", "2a", 0.1821, 0.2006, 0.5164], ["O", "2a", 0.1787, 0.8725, 0.5882], ["O", "2a", 0.2258, 0.4559, 0.6887], ["O", "2a", 0.3777, 0.7097, 0.2134], ["O", "2a", 0.4402, 0.3886, 0.3977], ["O", "2a", 0.4419, 0.7019, 0.7885], ["O", "2a", 0.4609, 0.9341, 0.9186]], "relaxed_in": "r²SCAN", "starting_structure": "a calculated one from the Materials Project"}, "ground_state": {"method": "r²SCAN", "program": "dft", "energy_above_hull_meV_per_atom": 1, "magnetic_order": "none"}, "notes_on_the_results": {"notes": ["The holes are so heavy that they may hop rather than move in bands, which the calculation assumes.", "The bands have a gap of 2.97 eV, against a gap of 2.97 eV without spin–orbit coupling.", "Within 0.3 eV of their top, the valence bands have maxima at the zone-boundary point k = (0, 0, 0.5) (one valley) and at the zone-boundary point k = (0, 0.5, 0.5) (one valley, 0.04 eV lower). Here k is in the reciprocal axes of the conventional cell. Valleys with a barrier of under 15 meV between them count as one. Where two bands cross, the interpolation can make the crossing look like a valley.", "The sums count the calculated bands' states within 1.2 eV of the band edges, with BoltzTraP2's limit on the Fermi function's argument (fd._FD_XMAX) set to 60. For the second set, our script finds the mean squared velocity at each energy in bins of 0.005 meV, on up to eight randomly shifted k-meshes.", "BoltzTraP2 interpolated the bands from 639 k-points that symmetry leaves distinct, and misses further points near the edges by about 1 meV. The crystal's lattice planes lie up to 9.8 Å apart, so each k-point near a band edge was put on a line of 16 across the zone, at right angles to those planes. As a check, the sums were repeated with lines of half as many, and with a Fourier series that is smoother from one line to the next, each time with other random shifts. That changes the given tables of Seebeck coefficients and conductivities by 3% or less, with a coefficient's size taken as at least 86 μV/K and at most 500. Any that it changes by over 5%, or doesn't give, is null, as is an axis's coefficient wherever its conductivity is. So is any mass or power factor that rests on one, or itself changes by over 10%, or whose best doping isn't settled."]}, "run_times": {"this_property": ["r²SCAN+SOC single point with band energies, 2 runs (36 atoms, 24 k-points): 85 s (bands at 39 k-points) and 3.5 min (bands at 126 k-points) on 16 vCPUs (Intel Xeon).", "r²SCAN+SOC single point with band energies, 3 runs (36 atoms, 24 k-points): from 2.0 min (bands at 174 k-points) to 10 min (bands at 173 k-points) on 16 vCPUs (Intel Xeon), summing to 15 min.", "BoltzTraP2, band interpolation and Boltzmann transport, 3 runs (36 atoms, 36 bands): from 41 s (355 irreducible k-points) to 63 s (639 irreducible k-points) on 4 vCPUs (Intel Xeon), summing to 2.5 min.", "BoltzTraP2, band interpolation and search for valleys (36 atoms, 36 bands, 125 irreducible k-points): 2 s on 4 vCPUs (AMD EPYC).", "Together these used 5.4 vCPU-hours."]}}